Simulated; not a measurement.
{"formula": "La3O2F5", "space_group": "Pnma", "property": "large polarons", "method": {"name": "r²SCAN, by Fröhlich's model and Feynman's solution of it, from the band masses, the Born charges and the vibrations at Γ", "program": "dft", "known_error": "In our tests on six simple semiconductors and halides, the electrons' coupling lay within 20% of the value that follows from measurements in five (listed by Devreese, arXiv:cond-mat/0004497) and was half of it in CuCl (whose measured phonon we took from memory), and holes, edges of d or f bands and compounds of Pb, Bi or Po weren't tested."}, "notes": ["Masses are in electron masses, at the polar phonons' energy from each band edge, and α is the Fröhlich coupling. The model leaves out short-range forces, which can trap a carrier whatever its α.", "Here k is in the reciprocal vectors of the cell that is given.", "The remaining notes are on the crystal's structure and ground state.", "The gap of a halide in r²SCAN is typically 25 to 35% too narrow, by our tests."], "caution": "Some of these results are doubtful; see the notes after them.", "structure": {"cell": {"a": 5.9, "b": 17.924, "c": 5.836}, "sites": [["La", "4c", 0.2454, 0.25, 0.0372], ["La", "8d", 0.2081, 0.5951, 0.9685], ["O", "8d", 0.0128, 0.1664, 0.2843], ["F", "4c", 0.3431, 0.25, 0.6196], ["F", "8d", 0.0619, 0.0086, 0.2384], ["F", "8d", 0.1495, 0.1279, 0.8373]], "relaxed_in": "r²SCAN", "starting_structure": "a guess, made by putting other elements into another crystal's structure, and relaxing or resizing it with learned potentials"}, "values": {"electron_frohlich_coupling": null, "electron_polaron_binding_meV": null, "electron_polaron_mass_m_e": null, "hole_frohlich_coupling": null, "hole_polaron_binding_meV": null, "hole_polaron_mass_m_e": null, "mean_longitudinal_polar_phonon_meV": null}, "ground_state": {"method": "r²SCAN", "program": "dft", "energy_above_hull_meV_per_atom": 18, "magnetic_order": "none"}, "notes_on_the_results": {"notes": ["A polar vibration is so soft that the coupling depends on small errors in the forces. The lowest polar one lies at 10i cm⁻¹, and its kinetic energy is 85% F and 15% La. Adding (2.5 meV)² to the square of each vibration's energy changes the coupling by more than our limit of 8%.", "ε∞ is 3.09 and ε₀ is too large to be sure of, and 1/ε∞ − 1/ε₀, as a mean over directions, is 0.324. The longitudinal polar modes that screen most lie between 3 and 67 meV. One mean stands for them only roughly. Of all this, only ε∞ counts as a value.", "Electrons, at Γ: the conductivity mass is 2.0, and α uses ⟨√m⟩² = 6.6. Summed over the polar modes, α is 24.98, and with a mean phonon of 24 meV the length √(ħ/2mω) is 4.9 Å. The polaron is bound by 1640 meV, and its mass is 26000. With the band's anisotropy, the coupling is taken to add to the polaron's mass as α = 29.03 would in a round band. By direction and band, the masses run from about 2.0 to 35 or more, so one mass stands for them only roughly. The polaron's binding and mass are unsure, since so strongly coupled a carrier may well trap itself and hop, which a large polaron's model doesn't describe. None of these numbers for the electrons counts as a value, since they rest on that soft vibration, and since in some directions their band turns back short of the energy at which its mass is fitted, which can make the conductivity mass several times too light, and since in r²SCAN another valley at the zone-boundary point k = (0, 0.5, 0.5), or a flat stretch of the band, lies within 0.05 eV of their edge, and the model leaves that out.", "Holes, at Γ: the conductivity mass is 3.5, and α uses ⟨√m⟩² = 8.1, over 2 bands. Summed over the polar modes, α is 27.24, and with a mean phonon of 24 meV the length √(ħ/2mω) is 4.4 Å. The polaron is bound by 1990 meV, and its mass is 520000. With the band's anisotropy, the coupling is taken to add to the polaron's mass as α = 52.22 would in a round band. The bands' mixing, which is left out, would make the polaron heavier. By direction and band, the masses run from about 1.1 to 120 or more, so one mass stands for them only roughly. The polaron's binding and mass are unsure, since so strongly coupled a carrier may well trap itself and hop, which a large polaron's model doesn't describe. None of these numbers for the holes counts as a value, since they rest on that soft vibration.", "The lowest vibration at Γ, at 10i cm⁻¹, is too near zero to tell whether the crystal would distort."]}, "run_times": {"this_property": ["r²SCAN DFPT Γ-point phonons, permittivity and Born charges with their ground state (40 atoms, 18 k-points, further k-points of its own for the field's response): 3.7 min on 16 vCPUs (Intel Xeon).", "r²SCAN single point with band energies, 4 runs (40 atoms, 18 k-points): from 6 s (bands at 8 k-points) to 36 s (bands at 56 k-points) on 16 vCPUs, summing to 75 s.", "r²SCAN single point with band energies (40 atoms, 18 k-points, bands at 4 k-points): 24 s on 4 vCPUs (Intel Xeon).", "Together these used 81 vCPU-minutes."]}}